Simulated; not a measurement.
{"formula": "La8AuAl2", "space_group": "C2/m", "property": "Bader charges", "method": {"name": "r²SCAN, with Bader's analysis of the density", "program": "our DFT code", "known_error": "In our tests on over 100 crystals, our DFT code's and VASP's mean charges of an element differed by 0.01 e in the median, and by about 0.3 e at most, in perchlorates, where our DFT code's match a calculation with all the electrons."}, "notes": ["Sites are numbered by element in the order of the structure's list, and are given only where an element's atoms differ by 0.05 e or more.", "A Bader charge is not an oxidation state: in a salt it's usually smaller, and in an alloy it also counts how the atoms share the space.", "Our own script averages the atoms' charges, and gives any maximum of the density on a bond between two like atoms of a non-metal or metalloid to those atoms.", "Electrons between the atoms, as in an electride, count as an atom's unless the density has a maximum there.", "The values leave out spin–orbit coupling."], "structure": {"cell": {"a": 19.371, "b": 5.355, "c": 6.956, "beta": 104.82}, "sites": [["La", "4i", 0.0944, 0, 0.4532], ["La", "4i", 0.1587, 0, 0.9581], ["La", "4i", 0.289, 0, 0.7262], ["La", "4i", 0.4851, 0, 0.2207], ["Au", "2a", 0, 0, 0], ["Al", "4i", 0.3196, 0, 0.282]], "relaxed_in": "r²SCAN", "starting_structure": "a calculated one from the Alexandria database"}, "values": {"mean_charges_e": {"La": 0.68, "Au": -2.06, "Al": -1.67}, "charges_of_unlike_sites_e": {"La1": 0.63, "La2": 0.66, "La3": 0.71, "La4": 0.71}, "mean_basin_volumes_Å3": {"La": 30.2, "Au": 36.1, "Al": 35.4}}, "ground_state": {"method": "r²SCAN", "program": "our DFT code", "energy_above_hull_meV_per_atom": 34, "magnetic_order": "none"}, "run_times": {"this_property": ["Our DFT code, r²SCAN single point with Bader charges (11 atoms, 280 k-points): 23 s on 16 vCPUs (AMD EPYC)."]}}